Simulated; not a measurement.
{"formula": "Ba4SrIn", "space_group": "P4/mmm", "property": "magnetic moments under pressure", "method": {"name": "r²SCAN, from cells of slightly less and more volume with the shape and atoms relaxed, at 0 K", "program": "dft", "known_error": "In our tests of r²SCAN on three strongly magnetic metals, the net moment's fall with pressure was within 12% of the measured one in two of them, but three times too small in YFe₂, and in 29 crystals whose d ln m/d ln V was 1 or more, another meta-GGA found no magnetic order in half, and typically differed by a factor of two in the rest."}, "caution": "The crystal's structure or ground state is in some doubt; see the notes after the results.", "values": {"log_moment_slope_with_log_volume": -0.15, "hydrostatic_bulk_modulus_GPa": 11.9}, "structure": {"cell": {"a": 4.247, "c": 18.676}, "sites": [["Ba", "2g", 0, 0, 0.3894], ["Ba", "2h", 0.5, 0.5, 0.1851], ["Sr", "1a", 0, 0, 0], ["In", "1d", 0.5, 0.5, 0.5]], "relaxed_in": "r²SCAN", "starting_structure": "a calculated one from the Alexandria database"}, "ground_state": {"method": "r²SCAN", "program": "dft", "energy_above_hull_meV_per_atom": 32, "magnetic_order": "antiferromagnetic"}, "notes_on_the_results": {"notes": ["With 2% less and more volume (steps of 0.02 in ln V), and the shape and atoms relaxed, in the same magnetic order, the pressure changes by +0.24 and −0.23 GPa, which is a bulk modulus of 11.9 GPa. Each 1% of volume changes a by 0.35% and c by 0.29%.", "The integral of the spin density's size, which is 0.47 μB per atom, changes by +0.31% when squeezed and by −0.31% when stretched, so d ln m/d ln V is −0.15.", "The remaining notes are on the crystal's structure and ground state.", "DFT often gives a metal weak moments that the real one lacks, so this one's may not be real."]}, "run_times": {"this_property": ["r²SCAN relaxation in a fixed cell, 5 runs (12 atoms, 128 k-points, spin-polarised): from 19 s (2 steps) to 67 s (3 steps) on 16 vCPUs, summing to 3.5 min."]}}